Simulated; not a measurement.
{"formula": "Tb", "space_group": "P6_3/mmc", "property": "plasma frequency and Fermi velocity", "method": {"name": "r²SCAN", "program": "Our DFT code and BoltzTraP2 26.3.1", "known_error": "In our tests on 28 metals, its plasma frequencies missed the measured ones by 13% in the median and were mostly too high, most of all in the magnets Fe and FeSn, at 1.7 and 2.6 times the measured."}, "notes": ["BoltzTraP2 interpolated the bands from 182 irreducible k-points. The sums over the Fermi surface are at 300 K, without spin–orbit coupling. The plasma frequency is Drude's, unscreened. All electrons are taken to have one mean free path λ, which isn't calculated. Correlations that make electrons heavier are left out.", "These are the figures of the magnetic order that is given, and can change much with that order.", "The remaining notes are on the crystal's structure and ground state.", "Tb is calculated as trivalent, with its 4f electrons held in the core, so their moment and levels are left out. Its PAW file is pslibrary's, regenerated with an added f projector that was set by agreement with VASP."], "caution": "The crystal's structure or ground state is in some doubt; see the notes after the results.", "structure": {"cell": {"a": 3.632, "c": 5.721}, "sites": [["Tb", "2c", "1/3", "2/3", 0.25]], "relaxed_in": "r²SCAN", "starting_structure": "a measured one from the Crystallography Open Database"}, "values": {"plasma_frequency_eV": 3.39, "rms_fermi_velocity_1e5_m_per_s": 3.48, "resistivity_times_mean_free_path_1e-16_ohm_m2": 15.9, "lowest_plasma_frequency_eV": 3.34, "highest_plasma_frequency_eV": 3.5, "resistivity_times_mean_free_path_along_best_axis_1e-16_ohm_m2": 13.5, "resistivity_times_mean_free_path_along_worst_axis_1e-16_ohm_m2": 17.5}, "ground_state": {"method": "r²SCAN", "program": "our DFT code", "energy_above_hull_meV_per_atom": 0, "magnetic_order_without_4f_moments": "antiferromagnetic", "kind_of_order_is_decided_in_this_method": false}, "notes_on_the_results": {"notes": ["The plasma frequency is 3.34 eV in the ab plane and 3.50 along c, with a root mean square of 3.39. On their own k-mesh, these sums have 1.19 states per eV and atom at the Fermi level.", "The resistivity times λ is 17.5 × 10⁻¹⁶ Ω m² in the ab plane and 13.5 along c, with a harmonic mean of 15.9.", "The remaining notes are on the crystal's structure and ground state.", "The magnetic order is undecided, since the lowest states are too close to rank with confidence. DFT often gives a metal weak moments, outside its 4f shells, that the real one lacks, so this one's may not be real. In the real crystal, ordered 4f spins can induce such weak moments, and set their order."]}, "run_times": {"this_property": ["Our DFT code, r²SCAN single point with band energies, 3 runs (4 atoms, 1,944 k-points, spin-polarised): from 24 s (bands at 182 k-points) to 28 s (bands at 77 k-points) on 16 vCPUs (AMD EPYC), summing to 77 s.", "BoltzTraP2, band interpolation and Boltzmann transport, 2 runs (4 atoms, 8 bands): 5 s (77 irreducible k-points) and 5 s (182 irreducible k-points) on 4 vCPUs (Intel Xeon).", "Together these used 21 vCPU-minutes."]}}